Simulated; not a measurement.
{"film": "TiSi", "face": "TiSi(210)", "precursor": "Ti(N(CH3)2)4", "co_reactants": ["SiH3Cl"], "about": "A calculated cycle of thermal atomic layer deposition (ALD), in growth on one face of the film itself, so it says nothing of nucleation on another material. Its values are calculated, and use a measurement only where they say so. The precursor and the process may never have been tried, and volatility wasn't calculated. * marks an adsorbed species, (g) a gas and (s) a solid. Formulas show which atoms are joined, and no multiple bonds.", "caveat": "In rev-vdW-DF2's tests of this slab with Cl, CO and an adatom, a finer k-mesh than the energies' moved an energy of adsorption by up to 0.005 eV (0.3%), a wider cell (where the site was the same) by 0.006 eV (0.4%), and more held layers by 0.03 eV (1.6%), where the percentages are of those energies' mean size.", "series": ["Thermal ALD on TiSi(210) with SiH3Cl, in which the metal's precursor changes", "Thermal ALD on TiSi(210) from Ti(N(CH3)2)4, in which the co-reactant changes", "Thermal ALD from Ti(N(CH3)2)4 and SiH3Cl, in which the film or its face changes"], "conditions": "Ti(N(CH3)2)4 at 10 Pa for 2 s, then SiH3Cl at 100 Pa for 10 s, each followed by 5 s in vacuum.", "method": {"slab": "The slab was cut from the crystal at rev-vdW-DF2's lattice (a = 6.520, b = 3.632, c = 4.994 Å), and is 8.2 Å thick, with its lowest 56% of atoms held and Si outermost. In rev-vdW-DF2 it had the lowest surface energy of 38 endings of 9 low-index faces that aren't polar, each in its smallest cell, at chemical potentials midway between those of the film's equilibria with its two neighbouring solids.", "dft": "Plane-wave PAW DFT in our DFT code. Each adsorbed fragment and each step was calculated alone on a slab about 11 to 14 Å wide. Learned potentials proposed poses and paths, and rev-vdW-DF2 gave the structures and the adsorbates' harmonic vibrations. r²SCAN+rVV10, optB88-vdW and RPBE are single points on those. optB88-vdW is close kin to rev-vdW-DF2, so their agreement shows little. RPBE has no dispersion, and can leave a molecule unbound on those structures, which acts as a false barrier to its landing, so its kinetics means little for bulky precursors.", "network": "The steps were listed by rule: the loss of each ligand, the scissions of small fragments, chosen transfers of H and of ligands, and the ways to volatile products. A step outside that list may be faster. A metal complex or silane that any of our cycles doses is taken only in the pose in which it lands, even where a step makes it on the face. Some have a form that is lower by 0.2 to about 2 eV, so such a step can be far too slow. A larger ligand breaks down only by the one or two routes that a rough search with the learned potential PET-MAD found easiest, and takes H in one order. That choice matters: for one Ru precursor, adding other cycles' carbon fragments cut the growth 7 to 600 times, and the precursor's own deposition thousands of times.", "rates": "Harmonic transition-state theory, on the adsorbates' own modes less a saddle's lowest, with those under 50 cm⁻¹ raised to that, and ideal gases with their full entropy. There's no tunnelling, and equivalent paths count once. Diffusion and a molecule's landing in its adsorbed state are assumed to have no barrier. An atom joins or leaves a solid, with no barrier, as a bare adatom. On a flat face a lone one usually lies well above the solid, so the last ligand may leave more easily at a real step or island. A metal atom can also do so with one of the face's O, as at a kink, and in a further run with one halogen. Either can give etching, which may or may not be real. Where DFT's layers of a compound film's own elements, or of Al or Zn, gather into islands, atoms also pass straight between those and the solids, which can speed etching as well as growth, though a step's values are a lone adatom's. Other atoms first have to leave theirs.", "simulation": "Our own mean-field rate equations, with 15 sites a nm² and nothing fitted to measurements, ran from the clean face for up to 100 cycles. Residues can go on building up for thousands, so even a growth that isn't marked as still changing may later fall, or stop. By-products never return, one with a metal, Si or B but no C or H leaves no faster than its vapour pressure in that functional allows (where it isn't also a reactant, and the calculated solids and 100 Pa of O2 can make it up; RPBE's is often many powers of ten above the others', and can give false etching), and the face keeps its structure. In a cycle, residues stay on top and block the face, and a solid that their chemical potentials favour is only noted. The precursor was also run by itself, on the steps that all its cycles on this face share, and once more with its metal's carbides, nitrides, oxides and phosphides free to grow and one atomic layer of the film within reach. Any carbon of its own can also become graphite, with no barrier, in a third such run, and in no other. In those three its own O, and its N except on a nitride, are crowded as its other fragments are. No other solid has a surface of its own, so the model can miss the growth of an oxide that ends a real window. The cycles ended sooner only where they repeated exactly, or were very slow to integrate. Any others are marked as still changing if their deposit varied by over 5% plus 0.005 atoms a nm² in the last 30, unless they swing. A swing's mean can depend on the time steps. The metal and each calculated compound of the film's two elements can grow, with no barrier to nucleation or to mixing, though a bare metal atom reaches a compound only through its pure solid, and one atomic layer of the earlier film can react in each cycle, or in the whole of a reactant's run by itself. Many windows rest on that depth. Si or B that nothing takes up stays adsorbed, so its dose limits itself by assumption. Bare foreign adatoms that are under 1e-20 a site name no solid, unless the face also holds islands of them, or bare carbon chains.", "crowding": "A fragment's binding weakens as in DFT's layers of it, or of one with the same two or more atoms other than H, and steeply beyond the densest, which a small cell can make too sharp for a large ligand. Any other, and NH3, is raised by the layer's spreading pressure times its van der Waals footprint, and if it's volatile by at most its binding. Any attraction in DFT's layers is left out, unless single atoms gather into islands. A gas with a calculated vapour pressure counts as volatile above 1e-4 Pa, a sharp switch that can itself start or stop the growth. Only this cycle's own layers lend their curves, so another cycle on this face may crowd the same fragment differently. A molecule that may lie on top of the layer takes almost no room, so one that evaporates slowly can pile up past a layer. A metal complex's saddle is raised as its reactants are, and any other by the mean of its two sides. There are no hydrogen bonds between unlike species, so NH3 and H2O are hindered too much. In 5678 of our rev-vdW-DF2 calculations of a fragment or a saddle in a layer of another, made after this rule was chosen, the mean rise was 0.52 eV, and 0.80 eV by this rule, whose mean error was 0.50 eV (77% of the rises' mean size). 40% of those layers were of O, CO, Cl or F, and 75% on pure metals. A full layer can jam, since a step's products need their whole size in it, which can give a false lack of growth. Growth can be very sensitive to those sizes: making one residue 7% smaller cut one cycle's a hundredfold, and giving fragments that differ only in H their own sizes, in place of one, moved some onsets by over 200 K, in several functionals alike. The model also assumes that H crowds only H, that bare metal atoms crowd only each other, that a co-reactant's own O, N, halogen, Si, B, Al or Zn species crowd only each other (but for O beside a halide or oxide precursor), and that all the rest crowd each other. In DFT's layers those groups do crowd each other. The assumption stands in for a real layer's defects and for reactions on top of it, so the groups' amounts can add up to more than a real face holds. One further run has a single group. Where a layer was calculated in two cells, and its lone fragment binds more strongly in the wider one than in the narrower, that gain is left out, as is any smaller repulsion."}, "checks_against_measurements": ["This model missed our pass mark against published processes (70% of each outcome right, and temperatures within 50 K, better than guessing their median and 75% in order). So did an earlier version, whose cases guided its changes. It ran at its own doses, on flat faces, and is fitted to no case, but wasn't built blind to any. Growth counted, self-limited or not, at any temperature that the paper tried, unless one foreign solid stayed favoured. The figures are rev-vdW-DF2's. Its new cases are too few for a pass. Of 6 processes that grew the metal, it grew it in 3, but all of those are just old cases with one more dose. In 6 that grew an oxide or a nitride, it grew no metal, but nothing else either. For 7 precursors, its temperatures of decomposition were a mean 219 K from the published ones (42% of the absolute temperature; +162 K with its sign), or 120 K (23%; +40 K) if their carbon can become graphite, against 85 K for guessing their median. Many of the published ones are only upper bounds, and one is disputed. On the old cases, which are no test of the changes, it grew the metal in 19 of the 24 that did (RPBE in 4, and rev-vdW-DF2 in 2 if every adsorbate crowds every other), and wrongly in 3 of the 11 that didn't. It was off by 78 K (16%; +58 K) in 18 lowest reported temperatures of growth, against 47 K for guessing, and by 267 K (50%; +255 K) in 8 of decomposition, or 126 K (24%; +37 K) with graphite, against 86 K. Temperatures outside 50 to 650 °C count as those ends, and without graphite 9 of the 15 precursors didn't decompose below 650 °C. Most of the processes that grew the metal burn the ligands of Ru, Rh or Ir, and none confirms the model's growth from a chloride, or of a silicide or an aluminide.", "The model also missed our pass mark on published processes for Co, Cu, Ni, Pt, W and four nitrides, with no silicide or aluminide among them. They were listed beforehand, but the model was then changed after runs on closely related cycles, and a few weren't calculated. In rev-vdW-DF2 it grew the metal in 13 of 15 that did (7 if every adsorbate crowds every other, and 4 in RPBE), though two of those were only a Cu precursor's own decomposition. The count stayed at 13 until more of nitrogen's steps were added, which made it 14, but that came after these results had been seen, so the gain is no test. It grew the metal in just 2 of 12 more that had been set aside as poorer tests. It grew a conducting nitride in 2 of 10 that did, and only from 450 °C. Of 28 that gave an oxide, another nitride or nothing, it wrongly grew the conductor in 11 (4 with that crowding), and nothing in 14. With O₂ or O₃ as the only co-reactant, all 12 processes of Co, Cu, Ni and W really gave oxides, but it gave the metal in 7. It was off by a mean 122 K (23% of the absolute temperature; +89 K with its sign) in 11 lowest reported temperatures of growth, most of all on the nitrides, against 79 K for guessing their median. In 11 temperatures of decomposition, many only bounds and none on Cu or Ni, it was off by 264 K (51%; +264 K), or 135 K (26%; +84 K) with graphite, against 66 K. Those figures count as 650 °C the 2 that didn't grow below that, and the 7 that didn't decompose (1 with graphite).", "Against the tabulated enthalpies of 26 whole reactions of 12 precursors (halides, carbonyls and RuO₄), for each molecule of precursor, the mean absolute error was 1.57 eV (47% of the mean size) in rev-vdW-DF2, 1.59 (47%) in r²SCAN+rVV10, 1.94 (57%) in optB88-vdW and 1.76 (52%) in RPBE. Every one was too far uphill in every method, so the methods' spread doesn't show this error. VASP repeated three of them in all but RPBE, and was a further 0.05 to 0.36 eV uphill (2% to 13% of the error). In rev-vdW-DF2, 93 differences between them of over 0.3 eV (5.1 on average) were 15% off, and 95% had the right sign. So rev-vdW-DF2 missed our pass mark (0.5 eV and 15%). For 3 that burn two precursors' ligands, the mean absolute error was 5.53 eV (8.9% of the mean size) in rev-vdW-DF2, 4.46 (7.1%) in r²SCAN+rVV10, 5.67 (9.1%) in optB88-vdW and 4.88 (7.8%) in RPBE. So rev-vdW-DF2 missed our pass mark (the same).", "Against 15 barriers of small molecules on Ru, Rh, Ir and NiAl, derived from measurements (three are those of functionals that match molecular beams, one of them RPBE), the mean absolute error was 0.41 eV (46% of the mean size) in rev-vdW-DF2, 0.50 (55%) in r²SCAN+rVV10, 0.35 (39%) in optB88-vdW and 0.16 (18%) in RPBE. On average rev-vdW-DF2 put the 7 from the gas 0.56 eV (77%) too low, the 5 splittings on the surface 0.29 eV (31%) too low and the 3 recombinations 0.28 eV (22%) too high. In rev-vdW-DF2, 29 differences between them of over 0.2 eV (0.87 on average) were 58% off, and 86% had the right sign. So rev-vdW-DF2 missed our pass mark (0.2 eV and 25%, with differences under 50% off and 85% right in sign). RPBE met it. Trends between faces are barely tested. No measured case had a halogen, a precursor or a large ligand, or was on Mo or a silicide.", "Against 9 binding energies of H, O and small molecules on Ru, Rh and Ir, derived from measurements, the mean absolute error was 0.33 eV (29% of the mean size) in rev-vdW-DF2, 0.49 (43%) in r²SCAN+rVV10, 0.33 (29%) in optB88-vdW and 0.29 (25%) in RPBE. In rev-vdW-DF2, all of them were too strong. RPBE's error is mostly that of NH₃ and two alkanes, which it binds too weakly or not at all. In rev-vdW-DF2, 7 differences between them of over 0.2 eV (0.61 on average) were 25% off, and 100% had the right sign. So rev-vdW-DF2 missed our pass mark (0.2 eV and 25%, with differences under 50% off and 85% right in sign). Trends between faces are barely tested. No measured case had a halogen, a precursor or a large ligand, or was on Mo or a compound."], "this_network": {"fragments": 76, "steps": {"with a saddle": 114, "with an estimated top": 4, "dropped, since a fragment of theirs falls apart by itself": 1}, "layers": 18}, "how_steps_are_given": "Each functional's list is the reaction energy and the barrier (electronic, in eV), and log10 of the rate constant per second at 200, 300 and 400 °C. All are for the bare face, and count from reactants that lie apart, so crowding changes them. A rate is the constant times each reactant's coverage, and a landing's is for one site at its dose's pressure. The bonds and the prefactor are rev-vdW-DF2's, and the prefactor goes with the electronic barrier at 300 °C. The lists of fastest steps rank only scissions, chosen transfers and desorption, and not additions or most other reverse steps, which may be faster.", "cycle": {"simulation": "rev-vdW-DF2's at 400 °C", "outcome": "no growth of TiSi, with solid SiC favoured", "route": "A closed route for one unit of film, which doesn't run at any useful rate. It's pieced together from the commonest steps in any of that simulation's cycles, with a preference for taking up a co-reactant and for ordinary by-products.", "net": {"reaction": "Ti(N(CH3)2)4(g) + 3/2 SiH3Cl(g) → TiSi(s) + 1/2 SiHCl3(g) + 4 CH3NCH2(g) + 4 H2(g)", "electronic energy, and free energy at 200, 300 and 400 °C with each gas at 1 bar, in eV": {"rev-vdW-DF2": [4.79, 0.29, -0.49, -1.28], "r²SCAN+rVV10": [5.37, 0.87, 0.09, -0.7], "optB88-vdW": [5.08, 0.58, -0.2, -0.99], "RPBE": [4.01, -0.49, -1.27, -2.06]}, "agreement": "The functionals disagree on the sign at 300 °C, where they differ by up to 1.36 eV, or 265% of its mean size.", "by_other_methods": {"about": "Enthalpy at 298 K, partly from measurement. The gases and the solid's free atoms are in each method, in Gaussians, with rev-vdW-DF2's vibrations. The atoms condense by their elements' measured enthalpies of sublimation (CRC Handbook, 2000), and a compound forms from its elements in rev-vdW-DF2. It has no spin–orbit coupling, whose lowering of a heavy atom would put deposition further downhill. No rate or simulation uses it. Against the tabulated enthalpies of 12 reductions of gaseous halides and oxides by H₂, the mean absolute error was 0.46 eV (20% of the mean size) in ωB97M-V, 0.55 (23%) in ωB97M(2) and 0.35 (15%) in CCSD(T). So ωB97M-V missed our pass mark (0.5 eV and 15%). On the 26 reactions by which the slabs' methods were checked, the mean absolute error was 0.72 eV (21% of the mean size) in ωB97M-V, 0.85 (25%) in ωB97M(2) and 0.32 (9.4%) in CCSD(T). On the 3 that burn ligands, the mean absolute error was 1.68 eV (2.7% of the mean size) in ωB97M-V, 1.68 (2.7%) in ωB97M(2) and 0.32 (2.1%) in CCSD(T) (on the 1 that gave a value). No scored case had Rh or Ir.", "enthalpy_at_25_°C_eV": {"CCSD(T)": 4.05, "ωB97M-V": 3.55, "ωB97M(2)": 3.96}}}, "doses": [{"dose": "Ti(N(CH3)2)4", "sum": "Ti(N(CH3)2)4(g) + Si* → TiSi(s) + 4 CH3NCH2(g) + 2 H2(g)", "steps": [{"step": "Ti(N(CH3)2)4(g) → Ti(N(CH3)2)4*", "rev-vdW-DF2": [-1.87, 0.0, 3.7, 3.7, 3.7], "r²SCAN+rVV10": [-2.05, 0.0, 3.7, 3.7, 3.7], "optB88-vdW": [-2.05, 0.0, 3.7, 3.7, 3.7], "RPBE": [0.63, 0.63, -12.9, -11.5, -10.4]}, {"step": "Ti(N(CH3)2)4* → Ti(N(CH3)2)3* + N(CH3)2*", "rev-vdW-DF2": [-0.96, 0.0, 11.8, 11.8, 11.8], "r²SCAN+rVV10": [-0.93, 0.0, 11.7, 11.7, 11.7], "optB88-vdW": [-0.81, 0.0, 11.9, 11.9, 11.9], "RPBE": [-0.81, 0.0, 12.5, 12.4, 12.3], "bonds_at_the_saddle": "Ti–N 2.72 Å", "log10_prefactor": 11.8}, {"step": "Ti(N(CH3)2)3* → Ti(N(CH3)2)2* + N(CH3)2*", "rev-vdW-DF2": [0.4, 0.94, 4.4, 6.2, 7.4], "r²SCAN+rVV10": [0.5, 0.96, 4.3, 6.0, 7.3], "optB88-vdW": [0.51, 0.92, 4.6, 6.3, 7.5], "RPBE": [0.48, 0.66, 7.4, 8.6, 9.5], "bonds_at_the_saddle": "Ti–N 3.58 Å", "log10_prefactor": 14.5}, {"step": "Ti(N(CH3)2)2* → Ti(CH3NCH2)(N(CH3)2)* + H*", "rev-vdW-DF2": [0.11, 0.67, 7.0, 8.0, 8.8], "r²SCAN+rVV10": [0.1, 0.73, 6.3, 7.5, 8.3], "optB88-vdW": [0.11, 0.69, 6.7, 7.8, 8.6], "RPBE": [0.21, 0.76, 6.0, 7.2, 8.0], "bonds_at_the_saddle": "C–H 1.65 Å", "log10_prefactor": 13.9}, {"step": "Ti(CH3NCH2)(N(CH3)2)* → Ti(N(CH3)2)* + CH3NCH2*", "rev-vdW-DF2": [1.0, 1.34, -1.3, 1.2, 3.0], "r²SCAN+rVV10": [1.05, 1.42, -2.2, 0.4, 2.3], "optB88-vdW": [1.09, 1.32, -1.2, 1.3, 3.1], "RPBE": [1.13, 1.26, -0.5, 1.9, 3.5], "bonds_at_the_saddle": "Ti–N 3.58 Å", "log10_prefactor": 13.0}, {"step": "Ti(N(CH3)2)* → Ti(CH3NCH2)* + H*", "rev-vdW-DF2": [0.21, 0.72, 5.8, 6.9, 7.6], "r²SCAN+rVV10": [0.34, 0.87, 4.3, 5.6, 6.6], "optB88-vdW": [0.29, 0.84, 4.6, 5.8, 6.8], "RPBE": [0.39, 0.89, 4.0, 5.4, 6.4], "bonds_at_the_saddle": "C–H 1.53 Å", "log10_prefactor": 13.2}, {"step": "Ti(CH3NCH2)* → Ti* + CH3NCH2*", "rev-vdW-DF2": [0.77, 1.25, 0.2, 2.4, 4.0], "r²SCAN+rVV10": [0.71, 1.2, 0.6, 2.8, 4.4], "optB88-vdW": [0.83, 1.24, 0.2, 2.5, 4.1], "RPBE": [0.93, 1.32, -0.6, 1.8, 3.5], "bonds_at_the_saddle": "Ti–N 3.20 Å", "log10_prefactor": 13.4}, {"step": "N(CH3)2* → CH3NCH2* + H*", "times": "2", "rev-vdW-DF2": [0.1, 0.96, 4.1, 5.6, 6.7], "r²SCAN+rVV10": [0.16, 1.05, 3.1, 4.8, 6.0], "optB88-vdW": [0.2, 1.04, 3.2, 4.9, 6.1], "RPBE": [0.38, 1.08, 2.8, 4.5, 5.8], "bonds_at_the_saddle": "C–H 1.74 Å", "log10_prefactor": 14.1}, {"step": "CH3NCH2* → CH3NCH2(g)", "times": "4", "rev-vdW-DF2": [1.72, 1.72, 0.3, 3.3, 5.5], "r²SCAN+rVV10": [1.78, 1.78, -0.3, 2.9, 5.1], "optB88-vdW": [1.66, 1.66, 1.0, 3.9, 6.0], "RPBE": [0.65, 0.65, 11.7, 12.8, 13.1], "log10_prefactor": 18.5}, {"step": "2 H* → H2*", "times": "2", "rev-vdW-DF2": [0.11, 0.74, 6.3, 7.6, 8.5], "r²SCAN+rVV10": [0.14, 0.79, 5.8, 7.2, 8.2], "optB88-vdW": [0.07, 0.74, 6.3, 7.6, 8.6], "RPBE": [-0.01, 0.69, 6.8, 8.0, 8.9], "bonds_at_the_saddle": "H–H 1.36 Å", "log10_prefactor": 14.1}, {"step": "H2* → H2(g)", "times": "2", "rev-vdW-DF2": [0.38, 0.38, 11.3, 11.9, 12.2], "r²SCAN+rVV10": [0.42, 0.42, 10.9, 11.5, 12.0], "optB88-vdW": [0.36, 0.36, 11.6, 12.1, 12.4], "RPBE": [0.17, 0.17, 13.0, 13.1, 13.1], "log10_prefactor": 15.2}, {"step": "Ti* → Ti(s)", "reaction_energy_eV": {"rev-vdW-DF2": -1.12, "r²SCAN+rVV10": -0.99, "optB88-vdW": -1.12, "RPBE": -1.08}}, {"step": "Ti(s) + Si* → TiSi(s)", "reaction_energy_eV": {"rev-vdW-DF2": -1.76, "r²SCAN+rVV10": -1.96, "optB88-vdW": -1.72, "RPBE": -1.75}}]}, {"dose": "SiH3Cl", "sum": "3/2 SiH3Cl(g) → 1/2 SiHCl3(g) + 2 H2(g) + Si*", "steps": [{"step": "SiH3Cl(g) → SiH3Cl*", "times": "3/2", "rev-vdW-DF2": [-1.45, 0.0, 5.0, 5.0, 4.9], "r²SCAN+rVV10": [-1.47, 0.0, 5.0, 5.0, 4.9], "optB88-vdW": [-1.34, 0.0, 5.0, 5.0, 4.9], "RPBE": [-0.52, 0.0, 5.0, 5.0, 4.7]}, {"step": "SiH3Cl* → SiH2Cl* + H*", "times": "3/2", "rev-vdW-DF2": [0.0, 0.15, 12.5, 12.7, 12.8], "r²SCAN+rVV10": [0.03, 0.2, 12.0, 12.3, 12.5], "optB88-vdW": [-0.01, 0.16, 12.4, 12.6, 12.8], "RPBE": [0.03, 0.16, 12.4, 12.6, 12.8], "bonds_at_the_saddle": "Si–H 2.07 Å", "log10_prefactor": 14.0}, {"step": "SiH2Cl* → SiHCl* + H*", "times": "3/2", "rev-vdW-DF2": [0.09, 0.33, 10.3, 10.8, 11.2], "r²SCAN+rVV10": [0.1, 0.31, 10.4, 10.9, 11.3], "optB88-vdW": [0.12, 0.38, 9.7, 10.3, 10.8], "RPBE": [0.13, 0.32, 10.3, 10.8, 11.2], "bonds_at_the_saddle": "Si–H 2.03 Å", "log10_prefactor": 13.7}, {"step": "SiHCl* → SiCl* + H*", "times": "3/2", "rev-vdW-DF2": [0.17, 6.8, 8.0, 8.8], "r²SCAN+rVV10": [0.26, 0.71, 6.6, 7.8, 8.7], "optB88-vdW": [0.2, 0.74, 6.2, 7.5, 8.4], "RPBE": [0.29, 0.57, 8.0, 9.0, 9.7], "bonds_at_the_saddle": "Si–H 2.17 Å", "log10_prefactor": 14.0}, {"step": "SiCl* → Cl* + Si*", "rev-vdW-DF2": [-0.25, 0.12, 11.6, 11.8, 12.0], "r²SCAN+rVV10": [-0.33, 0.16, 11.2, 11.5, 11.7], "optB88-vdW": [-0.25, 0.14, 11.4, 11.7, 11.8], "RPBE": [-0.32, 0.16, 11.2, 11.5, 11.7], "bonds_at_the_saddle": "Si–Cl 2.63 Å", "log10_prefactor": 12.9}, {"step": "SiCl* + Cl* → SiCl2*", "times": "1/2", "rev-vdW-DF2": [0.0, 0.14, 11.1, 11.4, 11.6], "r²SCAN+rVV10": [-0.02, 0.21, 10.4, 10.8, 11.1], "optB88-vdW": [0.06, 0.17, 10.8, 11.2, 11.4], "RPBE": [0.08, 0.26, 9.9, 10.4, 10.7], "bonds_at_the_saddle": "Cl–Si 2.88 Å", "log10_prefactor": 12.7}, {"step": "SiCl2* + Cl* → SiCl3*", "times": "1/2", "rev-vdW-DF2": [0.13, 0.25, 9.8, 10.2, 10.6], "r²SCAN+rVV10": [0.04, 0.21, 10.2, 10.6, 10.9], "optB88-vdW": [0.14, 0.24, 9.8, 10.3, 10.6], "RPBE": [0.04, 0.15, 10.8, 11.1, 11.3], "bonds_at_the_saddle": "Si–Cl 2.85 Å", "log10_prefactor": 12.4}, {"step": "SiCl3* + H* → SiHCl3*", "times": "1/2", "rev-vdW-DF2": [0.38, 0.4, 8.6, 9.3, 9.8], "r²SCAN+rVV10": [0.33, 0.36, 9.0, 9.7, 10.2], "optB88-vdW": [0.41, 0.43, 8.3, 9.1, 9.6], "RPBE": [0.35, 0.38, 8.8, 9.5, 10.0], "bonds_at_the_saddle": "Si–H 1.83 Å", "log10_prefactor": 12.8}, {"step": "SiHCl3* → SiHCl3(g)", "times": "1/2", "rev-vdW-DF2": [1.45, 1.45, 1.7, 4.3, 6.1], "r²SCAN+rVV10": [1.39, 1.39, 2.4, 4.8, 6.5], "optB88-vdW": [1.4, 1.4, 2.3, 4.8, 6.5], "RPBE": [0.21, 0.21, 13.0, 13.1, 13.1], "log10_prefactor": 17.1}, {"step": "2 H* → H2*", "times": "2", "values": "as above"}, {"step": "H2* → H2(g)", "times": "2", "values": "as above"}]}]}, "competing_reactions": {"fastest_steps_of_each_reactant_and_ligand": {"Ti(N(CH3)2)4*": [{"step": "Ti(N(CH3)2)4* → Ti(N(CH3)2)3* + N(CH3)2*", "values": "as above"}, {"step": "Ti(N(CH3)2)4* → Ti(CH3NCH2)(N(CH3)2)3* + H*", "rev-vdW-DF2": [-0.03, 0.67, 7.0, 8.0, 8.7], "r²SCAN+rVV10": [0.04, 0.75, 6.2, 7.3, 8.1], "optB88-vdW": [0.19, 0.75, 6.1, 7.3, 8.1], "RPBE": [0.69, 0.77, 5.2, 6.3, 7.0], "bonds_at_the_saddle": "C–H 1.72 Å", "log10_prefactor": 13.9}, {"step": "Ti(N(CH3)2)4* + H* → Ti(N(CH3)2)3* + HN(CH3)2*", "rev-vdW-DF2": [-1.27, 0.65, 6.4, 7.6, 8.5], "r²SCAN+rVV10": [-1.31, 0.75, 5.4, 6.8, 7.8], "optB88-vdW": [-1.16, 0.73, 5.5, 6.9, 7.9], "RPBE": [-1.39, 0.51, 7.9, 8.9, 9.6], "bonds_at_the_saddle": "Ti–N 3.82 Å, N–H 1.49 Å", "log10_prefactor": 13.4}, {"step": "Ti(N(CH3)2)4* → Ti(N(CH3)2)4(g)", "rev-vdW-DF2": [1.87, 1.87, 3.0, 6.3, 8.5], "r²SCAN+rVV10": [2.05, 2.05, 1.1, 4.7, 7.2], "optB88-vdW": [2.05, 2.05, 1.1, 4.7, 7.1], "RPBE": [-0.63, 0.0, 13.0, 13.1, 13.1], "log10_prefactor": 22.7}], "SiH3Cl*": [{"step": "SiH3Cl* → SiH2Cl* + H*", "values": "as above"}, {"step": "SiH3Cl* → SiH3* + Cl*", "rev-vdW-DF2": [-0.21, 0.05, 12.3, 12.4, 12.5], "r²SCAN+rVV10": [-0.24, 0.06, 12.2, 12.3, 12.4], "optB88-vdW": [-0.27, 0.04, 12.4, 12.5, 12.5], "RPBE": [-0.29, 0.07, 12.1, 12.2, 12.3], "bonds_at_the_saddle": "Si–Cl 2.67 Å", "log10_prefactor": 12.8}, {"step": "SiH3Cl* → SiH3Cl(g)", "rev-vdW-DF2": [1.45, 1.45, 2.0, 4.6, 6.4], "r²SCAN+rVV10": [1.47, 1.47, 1.8, 4.4, 6.2], "optB88-vdW": [1.34, 1.34, 3.1, 5.5, 7.2], "RPBE": [0.52, 0.52, 11.9, 12.8, 13.1], "log10_prefactor": 17.3}], "N(CH3)2*": [{"step": "N(CH3)2* → CH3NCH2* + H*", "values": "as above"}]}, "the_precursor_alone": {"about": "One dose and purge of the precursor on the clean face at 400 °C, in rev-vdW-DF2's simulation.", "gases_given_off_less_taken_up_per_nm2": {"H2(g)": 15, "HCN(g)": 3.8, "CH3NCH2(g)": 2.8, "Ti(N(CH3)2)4(g)": -2.1, "HN(CH3)2(g)": 0.33, "C2H2(g)": 0.026}, "left_on_each_nm2": {"C2*": 3.4, "N*": 1.5}, "one_of_its_routes": "4 TiSi(s) + Ti(N(CH3)2)4(g) → Ti5Si4(s) + 4 CH3NCH2(g) + 2 H2(g)", "steps": [{"step": "Ti(N(CH3)2)4(g) → Ti(N(CH3)2)4*", "values": "as above"}, {"step": "Ti(N(CH3)2)4* → Ti(N(CH3)2)3* + N(CH3)2*", "values": "as above"}, {"step": "Ti(N(CH3)2)3* → Ti(N(CH3)2)2* + N(CH3)2*", "values": "as above"}, {"step": "Ti(N(CH3)2)2* → Ti(CH3NCH2)(N(CH3)2)* + H*", "values": "as above"}, {"step": "Ti(CH3NCH2)(N(CH3)2)* → Ti(N(CH3)2)* + CH3NCH2*", "values": "as above"}, {"step": "Ti(N(CH3)2)* → Ti(CH3NCH2)* + H*", "values": "as above"}, {"step": "Ti(CH3NCH2)* → Ti* + CH3NCH2*", "values": "as above"}, {"step": "N(CH3)2* → CH3NCH2* + H*", "times": "2", "values": "as above"}, {"step": "CH3NCH2* → CH3NCH2(g)", "times": "4", "values": "as above"}, {"step": "2 H* → H2*", "times": "2", "values": "as above"}, {"step": "H2* → H2(g)", "times": "2", "values": "as above"}, {"step": "Ti* → Ti(s)", "values": "as above"}, {"step": "5 TiSi(s) → Ti5Si4(s) + Si*", "times": "4/5", "reaction_energy_eV": {"rev-vdW-DF2": 0.77, "r²SCAN+rVV10": 0.93, "optB88-vdW": 0.72, "RPBE": 0.78}}, {"step": "1/2 Ti(s) + Si* → 1/2 TiSi2(s)", "times": "2", "reaction_energy_eV": {"rev-vdW-DF2": -1.04, "r²SCAN+rVV10": -1.15, "optB88-vdW": -0.98, "RPBE": -1.05}}, {"step": "5/6 TiSi2(s) → 1/6 Ti5Si4(s) + Si*", "times": "6/5", "reaction_energy_eV": {"rev-vdW-DF2": 0.4, "r²SCAN+rVV10": 0.43, "optB88-vdW": 0.32, "RPBE": 0.41}}]}, "by_thermodynamics": {"about": "Each reactant's most favourable overall reaction by itself or with the film, whatever its rate, among the calculated solids and this network's gases, by rev-vdW-DF2's free energy at 300 °C.", "Ti(N(CH3)2)4": {"reaction": "22 TiSi(s) + Ti(N(CH3)2)4(g) → 11 TiSi2(s) + 8 TiC(s) + 4 TiN(s) + 12 H2(g)", "electronic energy, and free energy at 200, 300 and 400 °C with each gas at 1 bar, in eV": {"rev-vdW-DF2": [-8.99, -17.62, -18.85, -20.09], "r²SCAN+rVV10": [-8.14, -16.77, -17.99, -19.24], "optB88-vdW": [-8.76, -17.4, -18.62, -19.86], "RPBE": [-3.68, -12.32, -13.54, -14.78]}, "agreement": "The functionals agree on the sign at 300 °C, where they differ by up to 5.31 eV, or 31% of its mean size."}, "SiH3Cl": {"reaction": "3/2 TiSi(s) + SiH3Cl(g) → 5/4 TiSi2(s) + 1/4 TiCl4(g) + 3/2 H2(g)", "electronic energy, and free energy at 200, 300 and 400 °C with each gas at 1 bar, in eV": {"rev-vdW-DF2": [-0.41, -0.79, -0.86, -0.93], "r²SCAN+rVV10": [-0.27, -0.65, -0.72, -0.79], "optB88-vdW": [-0.21, -0.6, -0.66, -0.74], "RPBE": [-0.21, -0.59, -0.66, -0.74]}, "agreement": "The functionals agree on the sign at 300 °C, where they differ by up to 0.20 eV, or 28% of its mean size."}}, "decomposition_in_the_gas": {"method": "Single points in Gaussian bases in our DFT code, on PBE0-D3(BJ) structures, for the single steps that a search with the learned potential OrbMol-v2 found likeliest. Saddles have transition-state theory's rates, and bonds that break without one a ceiling, from rejoining at every collision. The rates are for 10 Pa of the vapour in 100 Pa of N2, and are forward ones alone, so less is lost where the products rejoin. Surfaces, chains and routes of several steps aren't counted, and can be far faster. Against 5 measured rates of silanes' and aluminium alkyls' eliminations at high pressure, the rates were off by a mean factor of 18.1 in ωB97M-V, 19.8 in PBE0-D3(BJ) and 86.0 in r²SCAN-D4. As free-energy barriers, in ωB97M-V, 8 differences between them of over 0.2 eV (0.68 on average) were 29% off, and 100% had the right sign. So ωB97M-V missed our pass mark (tenfold, with differences under 50% off and 85% right in sign). No transition metal's rate was checked, nor the slowing at low pressure. These rates aren't in the simulation.", "Ti(N(CH3)2)4": {"fastest_at_400_°C": "Ti(N(CH3)2)4 → Ti(CH3NCH2)(N(CH3)2)2 + HN(CH3)2", "log10 of the calculated channels' forward rate per second at 200, 300 and 400 °C": {"ωB97M-V": [-4.0, -1.0, 1.2], "PBE0-D3(BJ)": [-3.4, 0.4, 2.3], "r²SCAN-D4": [-4.3, -0.2, 2.1], "ωB97M(2)": [-3.9, -0.7, 1.4], "CCSD(T)": [-4.5, -0.7, 1.4]}}, "SiH3Cl": {"fastest_at_400_°C": "SiH3Cl → SiHCl + H2", "log10 of the calculated channels' forward rate per second at 200, 300 and 400 °C": {"ωB97M-V": [-16.1, -11.2, -7.7], "PBE0-D3(BJ)": [-14.9, -10.2, -6.9], "r²SCAN-D4": [-14.4, -9.8, -6.6], "ωB97M(2)": [-17.2, -12.1, -8.5], "CCSD(T)": [-16.5, -11.5, -8.0]}}}}, "simulated_growth": {"about": "Simulated every 25 °C. Growth is the metal's atoms a nm² in the last cycle, and counts from 0.15. It's unlimited, as in chemical vapour deposition, if it's over 30 or if a dose of the precursor by itself still deposits over a quarter as much after 200 to 1,900 s of it, on the shared steps, which lack any traps or routes that this cycle's add. That deposit may then still be changing, by tenfold or more. What one reactant deposits otherwise is named at about that share, and etching is a net loss of the metal. Such rates assume an endless supply of gas. Self-limited growth needn't be saturated, since the cycle may clear the residues that stop a reactant by itself. A window is where growth is self-limited, the metal's share of the deposit is within 9 at.% of the film's, the precursor doesn't go on depositing with its residues, and no foreign solid is named. One is named only if it's favoured at the end of every dose (in unlimited growth, of the precursor's), among the elements and the incomplete set of compounds, nearly all binary, that were calculated. The face also has to hold over one atom a nm² of each of its foreign elements, even if only in whole ligands, so a solid may be favoured within a window too. Of several, the one that gains most for each of its atoms is named, though another may be more stable. All four functionals put every checked deposition from a halide, a carbonyl or RuO4 too far uphill, by about half of its enthalpy's mean size, so a lack of growth, or etching, may be false even where they agree.", "doubt": "Any metal from the precursor by itself grows at this compound face's rates, though it would soon cover the face, so such growth may be false. The precursor's carbon has no sink in the model's main runs, so any that stays shuts the face, and limits the growth by assumption. A lack of deposition by the precursor alone, or a window's upper end, is therefore no sign that it's stable. In the other limit, if its carbon can also become graphite with no barrier, which may be too easy, the precursor alone first goes on depositing at 200 °C in rev-vdW-DF2. Only bare C atoms and chains become graphite, so any other fragments can jam the face, and delay that by over 100 K.", "rev-vdW-DF2": {"outcomes": {"50 to 250 °C": "no growth of TiSi, with solid SiC favoured", "275 to 300 °C": "no growth of TiSi, with solid SiC favoured; the precursor by itself deposits more if its residues can form TiC", "325 to 400 °C": "no growth of TiSi, with solid SiC favoured", "425 to 650 °C": "no growth of TiSi, with solid SiC favoured; the precursor by itself deposits more if its residues can form TiC"}, "°C": [100, 150, 200, 250, 300, 350, 400], "Ti in a cycle": [0, 0, 0.0064, 0, 0.0099, 0.015, 0.041], "Si in a cycle": [0, 0.0075, 0.013, 0.0099, 0.02, 0.031, 0.083], "Ti from the precursor alone, with no sink for its carbon": [0, 0, 0.007, 0.0095, 0, 0.0059, 0.014], "the same if its residues can form solids": [0, 0, 0.013, 0.022, 0.35, 0.08, 0.15], "Ti from the precursor alone, if its residues can form solids, and its carbon graphite, with no barrier": [0, 0, 0.2, 2.7, 17, 150, 150], "still_changing_in_the_last_cycle": "175 and 425 to 450 °C", "earlier_cycles_that_did_grow_where_the_last_doesn't,_if_ten_or_more": {"200 °C": 15}, "C left in broken ligands by its first dose": [2.9, 4.4, 4.5, 5.8, 7.8, 7.8, 6.7], "at_400_°C_where_the_cycles_give_no_growth": {"left_on_each_nm2": {"Si*": 16, "C2*": 3.9, "N*": 0.7}, "most_limiting_step": "C2H2* → C2H2(g), in the dose and purge of SiH3Cl. Its barrier on the bare face is 2.58 eV. Made ten times faster both ways, it raises the growth a few cycles later from 0.041 to 0.5, the most of 23 tried that pile up no residue. Over the last 20 of 200 more cycles the mean growth is 0.49 with that haste, and 0.029 without."}}, "r²SCAN+rVV10": {"outcomes": {"50 to 300 °C": "no growth of TiSi, with solid SiC favoured", "325 °C": "no growth of TiSi, with solid SiC favoured; the precursor by itself deposits more if its residues can form TiC", "350 to 650 °C": "unlimited growth, off the film's composition, with solid SiC favoured; the precursor by itself deposits more if its residues can form TiC"}, "°C": [100, 150, 200, 250, 300, 350, 400], "Ti in a cycle": [0, 0, 0.044, 0.01, 0.033, 0.15, 0.24], "Si in a cycle": [0, 0, 0.087, 0.021, 0.066, 0.31, 0.48], "Ti from the precursor alone, with no sink for its carbon": [0, 0, 0.02, 0.0084, 0.015, 0.042, 0.06], "the same if its residues can form solids": [0, 0, 0.02, 0.013, 0.048, 1.5, 3.6], "Ti from the precursor alone, if its residues can form solids, and its carbon graphite, with no barrier": [0, 0, 0.02, 0.84, 4.7, 35, 230], "still_changing_in_the_last_cycle": "225 and 450 to 500 °C", "earlier_cycles_that_did_grow_where_the_last_doesn't,_if_ten_or_more": {"225 °C": 16, "300 °C": 10}, "C left in broken ligands by its first dose": [0.51, 3.3, 4.5, 5.0, 6.1, 7.7, 7.5], "at_325_°C_where_the_cycles_give_no_growth": {"left_on_each_nm2": {"Si*": 16, "C2*": 3.9, "N*": 0.81}, "most_limiting_step": "C2H2* → C2H2(g), in the dose and purge of SiH3Cl. Its barrier on the bare face is 2.73 eV. Made ten times faster both ways, it raises the growth a few cycles later from 0.1 to 0.6, the most of 22 tried that pile up no residue. Over the last 20 of 200 more cycles the mean growth is 0.82 with that haste, and 0.1 without."}}, "optB88-vdW": {"outcomes": {"50 to 250 °C": "no growth of TiSi, with solid SiC favoured", "300 to 375 °C": "self-limited growth, off the film's composition, with solid C favoured; the precursor by itself deposits more if its residues can form TiC", "400 to 575 °C": "unlimited growth, off the film's composition, with solid C favoured; the precursor by itself deposits more if its residues can form TiC", "600 to 650 °C": "unlimited growth, off the film's composition, with solid C favoured; a dose converts or removes nearly all of the main solid within reach, so the amounts may depend on that assumed depth; the precursor by itself deposits more if its residues can form TiC"}, "°C": [100, 150, 200, 250, 300, 350, 400], "Ti in a cycle": [0, 0, 0.031, 0.079, 1.8, 1.5, 3.0], "Si in a cycle": [0, 0, 0.062, 0.16, 3.6, 2.9, 6.1], "Ti from the precursor alone, with no sink for its carbon": [0, 0, 0.039, 0.082, 0.092, 0.16, 1.2], "the same if its residues can form solids": [0, 0, 0.043, 0.071, 8.4, 55, 38], "Ti from the precursor alone, if its residues can form solids, and its carbon graphite, with no barrier": [0, 0, 0.075, 2.4, 15, 120, 770], "still_changing_in_the_last_cycle": "300 to 375 °C", "C left in broken ligands by its first dose": [1.7, 4.6, 4.5, 5.5, 6.2, 7.5, 7.4], "at_250_°C_where_the_cycles_give_no_growth": {"left_on_each_nm2": {"Si*": 16, "C2*": 3.1, "N*": 2.3, "CHC*": 0.15}, "most_limiting_step": "C2H2* → C2H2(g), in the dose and purge of Ti(N(CH3)2)4. Its barrier on the bare face is 2.46 eV. Made ten times faster both ways, it raises the growth a few cycles later from 0.079 to 0.78, the most of 23 tried that pile up no residue. Over the last 20 of 200 more cycles the mean growth is 0.27 with that haste, and 0.073 without."}}, "RPBE": {"outcomes": {"50 to 650 °C": "no growth of TiSi"}, "°C": [100, 150, 200, 250, 300, 350, 400], "Ti in a cycle": [0, 0, 0, 0, 0, 0, 0], "Si in a cycle": [0, 0, 0, 0, 0, 0, 0], "Ti from the precursor alone, with no sink for its carbon": [0, 0, 0, 0, 0, 0, 0], "Ti from the precursor alone, if its residues can form solids, and its carbon graphite, with no barrier": [0, 0, 0, 0, 0, 0, 0], "C left in broken ligands by its first dose": [0, 0, 0, 0, 0, 0, 0], "at_400_°C_where_the_cycles_give_no_growth": {"left_on_each_nm2": {"Si*": 15}}}, "rev-vdW-DF2, if every adsorbate crowds every other": {"50 °C": "no growth of TiSi, with solid Si3N4 favoured", "75 to 125 °C": "no growth of TiSi, with solid SiC favoured", "150 to 200 °C": "no growth of TiSi, with solid Si3N4 favoured", "225 °C": "no growth of TiSi; the precursor by itself deposits more if its residues can form TiC", "250 °C": "no growth of TiSi", "275 °C": "no growth of TiSi, with solid Si3N4 favoured", "300 °C": "no growth of TiSi, with solid Si3N4 favoured; the precursor by itself deposits more if its residues can form TiC", "325 to 550 °C": "no growth of TiSi; the precursor by itself deposits more if its residues can form TiC", "575 to 650 °C": "no growth of TiSi"}, "rev-vdW-DF2, if a metal atom can join or leave the film with one halogen, as at a kink": {"50 to 250 °C": "no growth of TiSi, with solid SiC favoured", "275 to 300 °C": "no growth of TiSi, with solid SiC favoured; the precursor by itself deposits more if its residues can form TiC", "325 to 400 °C": "no growth of TiSi, with solid SiC favoured", "425 to 650 °C": "no growth of TiSi, with solid SiC favoured; the precursor by itself deposits more if its residues can form TiC"}}, "one_simulated_cycle": {"about": "Cycle 100 of rev-vdW-DF2's simulation at 400 °C, on each nm². Only the largest amounts are given.", "doses": [{"dose": "Ti(N(CH3)2)4", "gases_given_off_less_taken_up": {"CH3NCH2(g)": 0.14, "H2(g)": 0.13, "Ti(N(CH3)2)4(g)": -0.041, "HCN(g)": 0.028}, "left_after_its_purge": {"Si*": 16, "C2*": 3.9, "N*": 0.7}, "change_in_solids": {"TiSi2(s)": 0.041}}, {"dose": "SiH3Cl", "gases_given_off_less_taken_up": {"H2(g)": 0.24, "SiH3Cl(g)": -0.17, "SiCl2(g)": 0.083, "C2H2(g)": 0.0062}, "left_after_its_purge": {"Si*": 16, "C2*": 3.9, "N*": 0.7}, "change_in_solids": {}}]}, "simulated_window_up_to_400_°C": {"rev-vdW-DF2": "none", "r²SCAN+rVV10": "none", "optB88-vdW": "none", "RPBE": "none", "agreement": "No functional has one.", "rev-vdW-DF2, if every adsorbate crowds every other": "none", "rev-vdW-DF2, if a metal atom can join or leave the film with one halogen, as at a kink": "none", "self-limited growth, without the window's other conditions": {"rev-vdW-DF2": "none", "r²SCAN+rVV10": "none", "optB88-vdW": "275 to 375 °C", "RPBE": "none"}}}